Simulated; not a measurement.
{"formula": "V5GeB2", "space_group": "I4/mcm", "property": "relaxed structure and formation energy", "method": {"name": "r²SCAN", "program": "dft", "known_error": "On alloys and other crystals with few anions or none in our tests, it missed measured formation enthalpies by 0.05 eV per atom and volumes by 1.5% on average. Its competing phases and elements may have used any of our builds. Put on one zero, their energies agreed within 0.13 meV per atom in nine of ten, but about one magnetic run in fifty ended in another state."}, "notes": ["A learned potential took the relaxation's first steps, and DFT finished it. No distortion of lower symmetry was looked for, except any that an order of spins or orbitals brings, so the crystal may be unstable against one.", "The hull is built from a list of measured and predicted phases of these elements, in the same method. Most of those were relaxed by a learned potential and then loosely by DFT, which in a few left the potential's cell as it was.", "In our tests the cohesive energies of 22 transition metals missed by 0.4 eV per atom on average, and a compound carries its elements' errors in proportion.", "The states at the Fermi level are averaged over about 0.1 eV.", "A label such as V1 counts that element's sites, in the structure's order.", "The formation energy is relative to bcc V, diamond Ge and α-rhombohedral B.", "Our list of phases has no other structure of this formula, so none was compared."], "values": {"formation_energy_eV_per_atom": -0.678, "energy_above_hull_meV_per_atom": 0, "cohesive_energy_eV_per_atom": 5.63, "band_gap_eV": 0.0, "states_at_fermi_level_per_eV_per_atom": 0.44, "unenhanced_sommerfeld_coefficient_mJ_per_K2_per_mol_of_atoms": 1.03, "density_g_per_cm3": 6.4, "volume_Å3_per_atom": 11.32, "magnetic_order": "none", "dimensions_of_bonding": 3, "is_polar": false, "nearest_neighbours_Å": {"B–B": 1.9, "V–B": 2.22, "V–Ge": 2.49}, "neighbours": {"V1": "4 B at 2.32 Å, 8 V at 2.60 Å and 2 Ge at 2.70 Å", "V2": "3 B (2 at 2.22 and 1 at 2.29 Å), 2 Ge at 2.49 Å and 11 V at 2.60 to 3.16 Å", "Ge": "10 V (8 at 2.49 and 2 at 2.70 Å)", "B": "1 B at 1.90 Å and 8 V (4 at 2.22, 2 at 2.29 and 2 at 2.32 Å)"}, "lowest_mixture_of_other_formulas": [{"formula": "VB", "space_group": "Cmcm", "share_of_atoms": 0.5, "formation_energy_eV_per_atom": -0.917, "structure_is_from": "the Materials Project"}, {"formula": "V3Ge", "space_group": "Pm-3n", "share_of_atoms": 0.5, "formation_energy_eV_per_atom": -0.384, "structure_is_from": "the Materials Project"}], "energy_above_that_mixture_meV_per_atom": -27}, "structure": {"cell": {"a": 5.788, "c": 10.811}, "sites": [["V", "4c", 0, 0, 0], ["V", "16l", 0.1684, 0.6684, 0.1347], ["Ge", "4a", 0, 0, 0.25], ["B", "8h", 0.3839, 0.8839, 0]], "relaxed_in": "r²SCAN", "before_relaxation": {"source": "a calculated one, made by putting other elements into a structure from the Materials Project or the Crystallography Open Database and relaxing it with the learned potential PET-OMat", "space_group": "I4/mcm", "cell": {"a": 5.815, "c": 10.901}, "sites": [["V", "4c", 0, 0, 0], ["V", "16l", 0.1684, 0.6684, 0.1347], ["Ge", "4a", 0, 0, 0.25], ["B", "8h", 0.3841, 0.8841, 0]]}}, "notes_on_the_results": {"notes": ["The relaxed crystal is itself among the listed phases, one built by analogy with a form of V₅SiB₂.", "No lower state came from starting with parallel or opposed spins."]}, "run_times": {"relaxation_and_ground_state": ["The learned potential PET-OMat, first guess at the structure, which DFT may not use (16 atoms): 6 s on 4 vCPUs (Intel Xeon).", "r²SCAN single point, 6 runs (16 atoms): from 6 s (200 k-points, light settings) to 21 s (600 k-points) on 4 vCPUs, summing to 75 s.", "r²SCAN single point, 5 runs (spin-polarised, light settings): from 10 s to 62 s (both of those: 16 atoms, 200 k-points) on 16 vCPUs, summing to 1.9 min.", "r²SCAN relaxation (16 atoms, 200 k-points, 5 steps): 19 s on 4 vCPUs (Intel Xeon 6975P-C).", "r²SCAN single point with band energies (16 atoms, 245 k-points, bands at 114 k-points): 27 s on 4 vCPUs (AMD EPYC).", "Together these used 38 vCPU-minutes."]}}